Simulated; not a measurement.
{"formula": "TeSO4", "space_group": "C2/c", "property": "lattice thermal conductivity", "of": {"temperature_K": 300}, "method": {"name": "harmonic phonons by finite displacements in r²SCAN+rVV10", "program": "Our DFT code for the forces and phonopy 4.13 for the interpolation, with our own scripts for the force constants and sums", "known_error": "In our tests of r²SCAN, 11 of 136 crystals with a measured structure had an imaginary mode, and in 7 crystals whose lowest mode was at 20i to 73i cm⁻¹, VASP's lay within 9 cm⁻¹ of it."}, "notes": ["Wavevectors q are in the reciprocal axes of the conventional cell. After ≡ comes the shortest equivalent one.", "The values leave out spin–orbit coupling.", "The remaining notes are on the crystal's structure and ground state.", "The gap in r²SCAN+rVV10 is typically 20 to 30% too narrow, by our tests."], "structure": {"cell": {"a": 7.769, "b": 12.045, "c": 5.235, "beta": 113.85}, "sites": [["Te", "4e", 0, 0.0704, 0.25], ["S", "4e", 0, 0.3994, 0.25], ["O", "8f", 0.091, 0.3349, 0.5028], ["O", "8f", 0.1564, 0.0345, 0.6704]], "relaxed_in": "r²SCAN+rVV10", "starting_structure": "a calculated one from the Alexandria database"}, "values": {"conductivity_W_per_m_K": null}, "ground_state": {"method": "r²SCAN+rVV10", "program": "our DFT code", "energy_above_hull_meV_per_atom": 163, "magnetic_order": "none"}, "notes_on_the_results": {"notes": ["No conductivity was calculated, since the Boltzmann equation needs every phonon to be real.", "There are imaginary modes at 2 of the 6 wavevectors that were calculated. The lowest calculated mode is 35i cm⁻¹ at the zone-boundary point q = (1, 0, 0) ≡ (0, 1, 0). It has 47% of its kinetic energy on O, 30% on S and 23% on Te. O moves furthest. So the crystal would distort at 0 K, unless zero-point motion prevents it. Heat can make such a structure stable, which harmonic phonons can't show.", "The remaining notes are on the crystal's structure and ground state.", "Another structure of this formula, one built by analogy with a form of TeSeO₄, in space group Ima2, whose strongest bonds, judged by their lengths, form a three-dimensional network, lies 72 meV per atom below the crystal."]}, "run_times": {"this_property": ["Our DFT code, r²SCAN+rVV10 single point (12 atoms, 96 k-points): 12 s on 4 vCPUs (Intel Xeon).", "Our DFT code, r²SCAN+rVV10 single point, 84 runs: from 4 s (12 atoms, 96 k-points) to 41 s (24 atoms, 48 k-points) on 16 vCPUs, summing to 19 min.", "Our DFT code, r²SCAN DFPT permittivity and Born charges with their ground state (12 atoms, 75 k-points, further k-points of its own for the field's response): 21 s on 16 vCPUs (Intel Xeon).", "phonopy, phonon spectrum and thermal properties from given force constants (12 atoms): 3 s on 4 vCPUs (AMD EPYC).", "phonopy, phonon density of states from given force constants (12 atoms): 2 s on 4 vCPUs (AMD EPYC).", "Together these used 5.2 vCPU-hours."]}}